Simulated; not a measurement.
{"defect": "Ti in place of Zr", "place": "3.1 Å from the electrode's outer plane at interface 1, in the monoclinic ZrO₂", "stack": "monoclinic ZrO₂(010) between TiN(001) electrodes with 5.5 more O per nm²", "series": ["Ti in place of the oxide's cation, in a stack of monoclinic ZrO₂(010) between TiN(001) electrodes with 5.5 more O per nm², by its depth", "Impurities in place of the oxide's cation at interface 1, in a stack of monoclinic ZrO₂(010) between TiN(001) electrodes with 5.5 more O per nm², by the element", "Ti in place of the oxide's cation at the interface, for monoclinic ZrO₂ between electrodes, by the electrode"], "model": "The clean cell has 300 atoms and an area of 108 Å², with sides of 10.7 and 10.8 Å. It repeats the electrode and the oxide with no vacuum, so it's a shorted capacitor with two interfaces, whose outer planes of metal are 22.0 Å apart. The electrode is 5 atomic planes of rock-salt TiN(001). It's strained by +3.3% and −2.3% in the plane, to fit the oxide, which has r²SCAN's lattice. The oxide has 6 O atoms beyond its formula for each interface. From interface 1 to 2, its planes of 8 cations have 14, 16, 16, 16, 16, 16, 16 and 14 O atoms before, between and after them. The learned potential PET-MAD annealed its faces from 2200 K, with springs that kept the electrode whole and the layers from mixing. r²SCAN took the lowest of 3 such stacks, tried 14 local disturbances on it (none of the last round lowered it by over 0.06 eV), and relaxed its atoms and period. It is one model, and a real interface has many structures.", "method": "Plane-wave PAW DFT, with waves that fade out about a cutoff of 510 eV and end at 561, a shifted 2×2×1 k-mesh and 0.2 eV of Gaussian smearing, extrapolated to none. The meta-GGA r²SCAN relaxed all the atoms. The screened hybrid HSE06, the meta-GGA LAK and the GGA PBEsol are single points on its structures. Each functional's last run had a search for lower electronic states, and a free spin unless a note says otherwise. A hybrid gives the oxide the widest gap of these, and is the least suited to the metal. The learned potential PET-MAD relaxed 13 starts at this site. r²SCAN relaxed 3 of the resulting forms. Before r²SCAN's lowest form was chosen, another learned potential relaxed 64 distortions of the best so far, which gave no new form to try. The lattice is the clean stack's. Every formation energy includes r²SCAN's step to a 4×4×1 mesh, which is +0.02 eV. The oxide's band edges are its bulk's in the same functional, lined up by the potential at its inner atoms. The cell is neutral, so any charge on the defect comes from the electrodes, whose Fermi level sets it. Every value is for this cell's 9.2 × 10¹³ defects per cm², with no correction to a lone defect. Inside the oxide that density favours smaller charges, lowers a positive defect's levels and raises a negative one's. No value has vibrations or temperature.", "known_errors": "Against 10 measured barriers for electrons, in stacks with stoichiometric interfaces, HSE06 was 1.34 eV off on average (42% of their size), mostly too low. That failed our check, as it did no better between like cases than predicting no change. Against 8 measured barriers for electrons, in stacks with oxidised interfaces, HSE06 was 0.80 eV off on average (25% of their size), mostly too low. That failed our check, as it did no better between like cases than predicting no change. A defect's shift of the barrier had the measured sign in 9 of 9 cases in HSE06, as a median over sites, though 7 of those medians were under 0.1 eV. No formation energy or size of a shift was checked. Where this model's barriers differ from a real gate's, a defect inside the oxide can take another charge there, and its energy differs by about its charge times that. In r²SCAN, doubling the cell's area (at one k-point) lowered the formation energies of charged defects inside the oxide by 0.07 to 0.21 eV in HfO₂ (four cases, averaging 3.5% of their mean size) and by 0.4 to 0.5 eV in SiO₂ (three, 23%). It moved two in amorphous Al₂O₃ by −0.1 and +0.7 eV, the second of which had rebuilt the small cell's glass, and two at an interface by up to 0.06 eV. A harder search, from other random starts, agreed within 0.02 eV in 22 of 23 sampled cases, and lowered one O vacancy in a glass by 1.4 eV (23%). Both used only PET-MAD. Further starts from another learned potential lowered 5 of 50 cases by over 0.1 eV, by a median of 0.4 eV (19%) and up to 4.8, and the method says whether this case had those. No search annealed, so a lower form can still be missed, above all in a glass.", "notes": ["The barrier's shift is this form's, and not the defect's in general. In r²SCAN another form is 0.09 eV higher, and at this cell's density shifts it by −0.16 eV instead of −0.05."], "conventions": "A formation energy exchanges atoms with hcp Ti and hcp Zr. A solid element has its r²SCAN structure and no spin, and a hybrid's energy for a metal is a doubtful zero. Edges and peaks count from the Fermi level, and the near atoms' places from the defect, with z rising through the oxide from interface 1 to 2. The barrier runs from the Fermi level to the oxide's conduction edge. The bands' shift fades towards a far electrode because the two are shorted. The barrier's shift follows that of the bands back to the nearer interface, and a positive one raises the electrode's effective work function. A peak is one in the density of Kohn–Sham states on the oxide's atoms near the defect, between −5 and +2.8 eV, and isn't a charge transition level. An orbital of both spins that lay wholly on those atoms would count as two states.", "the_site_in_the_clean_stack_in_r²SCAN": [{"atom": "Zr130", "bonds_angstrom": ["O 2.03", "O 2.11", "O 2.12", "O 2.14", "O 2.16", "O 2.25", "O 2.36"], "bader_charge": 2.67}], "formation_energy_eV": {"HSE06": 1.27, "LAK": 1.19, "r²SCAN": 1.31, "PBEsol": 1.32}, "electron_barrier_of_the_clean_interface_eV": {"HSE06": 1.68, "LAK": 1.42, "r²SCAN": 1.39, "PBEsol": 1.18}, "shift_of_that_barrier_eV": {"HSE06": -0.07, "LAK": -0.05, "r²SCAN": -0.05, "PBEsol": -0.04}, "agreement_of_the_functionals": {"formation_energy": "the same sign in all, with a spread of 0.13 eV, or 10% of its mean size", "shift_of_the_barrier": "the same sign in all, with a spread of 0.03 eV"}, "relaxed_structure": {"r²SCAN": {"bonds_angstrom": {"Ti301": {"O289": 1.88, "O138": 1.91, "O126": 1.92, "O142": 2.07, "O293": 2.09, "O145": 2.11}}, "new_bonds_between_host_atoms_angstrom": {"Ti118–O124": 2.21}, "largest_move_of_a_host_atom_angstrom": {"within 5 Å": 0.39, "beyond": 0.15}, "near_atoms_angstrom": {"Ti301": [0.0, 0.0, 0.0], "O289": [-1.39, 0.31, -1.23], "O138": [0.04, 1.45, 1.25], "O126": [0.71, 1.44, -1.05], "O142": [-1.31, -1.04, 1.22], "O293": [1.25, -1.24, -1.13], "O145": [1.34, -0.84, 1.39], "Ti105": [-0.32, 1.22, -2.72], "O124": [-1.47, -2.3, -1.31], "Zr134": [1.63, 2.63, 0.43], "Zr156": [-0.05, -2.28, 2.39], "Zr135": [2.75, -2.06, 0.09], "N102": [-0.56, -0.91, -3.29], "O150": [-2.64, 1.7, 1.6], "O149": [2.76, 1.56, 1.7], "Ti113": [1.42, -1.26, -3.06], "Ti118": [-2.41, -0.74, -2.57]}}}, "other_minima_without_the_electronic_search": {"r²SCAN": [{"eV_higher": 0.09, "bonded_to": "six O"}]}, "electrons": {"HSE06": {"oxide_edges_nearest_the_defect_in_the_clean_stack_eV": {"valence": -3.52, "conduction": 1.68}, "those_edges_as_the_layer_of_defects_shifts_them_eV": {"valence": -3.58, "conduction": 1.63}, "peaks_that_it_adds_in_that_gap": [{"eV": 1.48, "state": "empty", "states_on_the_near_atoms": 3.5, "mostly_on": ["Ti301"]}], "bader_electrons_gained_by_the_electrode": -0.09, "bader_charges": {"Ti301": 2.41, "O289": -1.17, "O138": -1.28, "O126": -1.25, "O142": -1.37, "O293": -1.29, "O145": -1.36}, "their_changes_from_the_clean_stack": {"O289": 0.03, "O138": 0.05, "O126": 0.04, "O142": 0.02, "O293": 0.03, "O145": 0.02}, "spin_on_the_near_atoms_muB": 0.0, "shift_of_the_oxide's_bands_eV_by_distance_from_that_interface": {"5 Å": -0.05, "8 Å": -0.05, "11 Å": -0.03, "15 Å": -0.02, "18 Å": -0.01}}, "LAK": {"oxide_edges_nearest_the_defect_in_the_clean_stack_eV": {"valence": -2.86, "conduction": 1.43}, "those_edges_as_the_layer_of_defects_shifts_them_eV": {"valence": -2.89, "conduction": 1.39}, "peaks_that_it_adds_in_that_gap": [{"eV": 1.03, "state": "empty", "states_on_the_near_atoms": 3.6, "mostly_on": ["Ti301"]}], "bader_electrons_gained_by_the_electrode": -0.1, "bader_charges": {"Ti301": 2.38, "O289": -1.16, "O138": -1.27, "O126": -1.24, "O142": -1.36, "O293": -1.28, "O145": -1.35}, "their_changes_from_the_clean_stack": {"O289": 0.03, "O138": 0.05, "O126": 0.04, "O142": 0.02, "O293": 0.03, "O145": 0.02}, "spin_on_the_near_atoms_muB": 0.0, "shift_of_the_oxide's_bands_eV_by_distance_from_that_interface": {"5 Å": -0.04, "8 Å": -0.04, "11 Å": -0.02, "15 Å": -0.02, "18 Å": -0.01}}, "r²SCAN": {"oxide_edges_nearest_the_defect_in_the_clean_stack_eV": {"valence": -2.75, "conduction": 1.4}, "those_edges_as_the_layer_of_defects_shifts_them_eV": {"valence": -2.79, "conduction": 1.37}, "peaks_that_it_adds_in_that_gap": [{"eV": 1.03, "state": "empty", "states_on_the_near_atoms": 3.5, "mostly_on": ["Ti301"]}], "bader_electrons_gained_by_the_electrode": -0.1, "bader_charges": {"Ti301": 2.33, "O289": -1.14, "O138": -1.25, "O126": -1.21, "O142": -1.34, "O293": -1.26, "O145": -1.34}, "their_changes_from_the_clean_stack": {"O289": 0.03, "O138": 0.05, "O126": 0.04, "O142": 0.02, "O293": 0.03, "O145": 0.02}, "spin_on_the_near_atoms_muB": 0.0, "shift_of_the_oxide's_bands_eV_by_distance_from_that_interface": {"5 Å": -0.03, "8 Å": -0.04, "11 Å": -0.02, "15 Å": -0.01, "18 Å": -0.01}}, "PBEsol": {"oxide_edges_nearest_the_defect_in_the_clean_stack_eV": {"valence": -2.4, "conduction": 1.19}, "those_edges_as_the_layer_of_defects_shifts_them_eV": {"valence": -2.43, "conduction": 1.16}, "peaks_that_it_adds_in_that_gap": [{"eV": 1.0, "state": "empty", "states_on_the_near_atoms": 3.4, "mostly_on": ["Ti301"]}], "bader_electrons_gained_by_the_electrode": -0.1, "bader_charges": {"Ti301": 2.21, "O289": -1.08, "O138": -1.19, "O126": -1.16, "O142": -1.28, "O293": -1.2, "O145": -1.28}, "their_changes_from_the_clean_stack": {"O289": 0.04, "O138": 0.05, "O126": 0.05, "O142": 0.02, "O293": 0.03, "O145": 0.02}, "spin_on_the_near_atoms_muB": 0.0, "shift_of_the_oxide's_bands_eV_by_distance_from_that_interface": {"5 Å": -0.03, "8 Å": -0.03, "11 Å": -0.01, "15 Å": -0.01, "18 Å": 0.0}}}, "run_times": ["search of the defect's forms with the learned potential PET-MAD (300 atoms): 193 s on 16 vCPUs (AMD EPYC).", "relaxation with r²SCAN, 4 runs (300 atoms): 106 to 498 s each on 16 vCPUs (AMD EPYC, Intel Xeon).", "single point with r²SCAN, 4 runs (300 atoms): 220 to 576 s each on 32 vCPUs (AMD EPYC, Intel Xeon).", "relaxations with a learned potential, and not DFT (300 atoms): 12 s on one shared H100.", "single point with HSE06 (300 atoms): 459 s on one H200.", "run in the DFT code that needed a larger machine (300 atoms): 3,752 s on 60 vCPUs (Intel Xeon).", "single point with HSE06 (300 atoms): 252 s on one H100.", "single point with LAK, 2 runs (300 atoms): 577 to 1,204 s each on 32 vCPUs (AMD EPYC, Intel Xeon).", "single point with PBEsol, 2 runs (300 atoms): 418 to 1,123 s each on 32 vCPUs (AMD EPYC, Intel Xeon)."]}